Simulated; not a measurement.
{"formula": "Co2NiPdN", "space_group": "P4/mmm", "property": "Bader charges", "method": {"name": "r²SCAN, with Bader's analysis of the density", "program": "our DFT code", "known_error": "In our tests on over 100 crystals, our DFT code's and VASP's mean charges of an element differed by 0.01 e in the median, and by about 0.3 e at most, in perchlorates, where our DFT code's match a calculation with all the electrons."}, "notes": ["A Bader charge is not an oxidation state: in a salt it's usually smaller, and in an alloy it also counts how the atoms share the space.", "Our own script averages the atoms' charges, and gives any maximum of the density on a bond between two like atoms of a non-metal or metalloid to those atoms.", "Electrons between the atoms, as in an electride, count as an atom's unless the density has a maximum there.", "The remaining notes are on the crystal's structure and ground state.", "r²SCAN can give a metal moments that are too large, or that the real one lacks, and can choose the wrong order."], "values": {"mean_charges_e": {"Co": 0.7, "Ni": 0.47, "Pd": -0.49, "N": -1.37}, "mean_basin_volumes_Å3": {"Co": 9.8, "Ni": 10.0, "Pd": 16.6, "N": 8.1}}, "structure": {"cell": {"a": 3.774, "c": 3.814}, "sites": [["Co", "2e", 0, 0.5, 0.5], ["Ni", "1a", 0, 0, 0], ["Pd", "1c", 0.5, 0.5, 0], ["N", "1b", 0, 0, 0.5]], "relaxed_in": "r²SCAN", "starting_structure": "a calculated one from the Alexandria database"}, "ground_state": {"method": "r²SCAN", "program": "our DFT code", "energy_above_hull_meV_per_atom": 14, "magnetic_order": "ferromagnetic"}, "run_times": {"this_property": ["Our DFT code, r²SCAN single point with Bader charges (5 atoms, 1,458 k-points, spin-polarised): 52 s on 4 vCPUs (AMD EPYC)."]}}